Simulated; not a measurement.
{"formula": "MgZnSe2", "space_group": "Pna2_1", "property": "Seebeck coefficient against doping and temperature", "of": {"carriers": "holes"}, "method": {"name": "Boltzmann equation at a constant relaxation time, on r²SCAN's bands with spin–orbit coupling and without rVV10", "program": "The DFT code and BoltzTraP2 26.3.1", "known_error": "In our only tests with gaps over 1 eV in r²SCAN, on three oxides and TiCoSb, whose gaps reach 2.2 eV, it fell short of all 14 measured coefficients, typically by a third. Our checks add no k-points between the lines that a note describes, so a value can occasionally be off by several times what they show, above all where many bands cross near an edge, as in a supercell."}, "notes": ["Each mass is that of one parabolic band with as many holes and the same conductivity or Seebeck coefficient.", "The values without an axis are for grains of all orientations side by side.", "While one sign of carrier conducts, the coefficient depends on how the relaxation time changes with energy, and not on its length. The second set of values has scattering in proportion to the density of states, which in doped crystals missed measurements by more, nearly always falling short, and sometimes had the wrong sign.", "Doping only moves the Fermi level in the static crystal's bands, which is crude at 10²¹ per cm³. Phonon drag and polarons are left out, and whether the crystal can be so doped or so heated isn't calculated.", "The remaining notes are on the crystal's structure and ground state.", "The gap in r²SCAN+rVV10 is typically 20 to 30% too narrow, by our tests."], "caution": "Some of these results are doubtful; see the notes after them.", "structure": {"cell": {"a": 7.081, "b": 8.201, "c": 6.677}, "sites": [["Mg", "4a", 0.0867, 0.1235, 0], ["Zn", "4a", 0.0802, 0.6258, 0.0021], ["Se", "4a", 0.0743, 0.6182, 0.3691], ["Se", "4a", 0.0912, 0.1324, 0.3847]], "relaxed_in": "r²SCAN+rVV10", "starting_structure": "a calculated one from the Alexandria database"}, "values": {"net_doping_per_cm3": [1e+18, 1e+19, 1e+20, 1e+21], "seebeck_coefficient_microvolt_per_K": {"300 K": [553, 357, 172, 50], "600 K": [646, 448, 255, 99], "900 K": [704, 506, 310, 139]}, "seebeck_coefficient_with_scattering_by_density_of_states_microvolt_per_K": {"300 K": [493, 299, 129, 21], "600 K": [589, 392, 201, 49], "900 K": [641, 443, 248, 78]}, "seebeck_coefficient_by_axis_microvolt_per_K": {"a": {"300 K": [547, 351, 170, 51], "600 K": [645, 447, 254, 100], "900 K": [703, 505, 310, 138]}, "b": {"300 K": [null, null, 172, 50], "600 K": [645, 447, 254, 95], "900 K": [701, 503, 308, 134]}, "c": {"300 K": [560, 363, 173, 50], "600 K": [648, 450, 256, 100], "900 K": [706, 508, 313, 143]}}, "conductivity_over_relaxation_time_1e18_per_ohm_m_s": {"300 K": [0.024, 0.24, 2.3, 20], "600 K": [0.022, 0.22, 2.2, 20], "900 K": [0.021, 0.21, 2.0, 19]}, "conductivity_over_relaxation_time_by_axis_1e18_per_ohm_m_s": {"a": {"300 K": [0.025, 0.24, 2.4, 20], "600 K": [0.023, 0.23, 2.2, 20], "900 K": [0.021, 0.21, 2.1, 19]}, "b": {"300 K": [null, null, 2.2, 19], "600 K": [0.021, 0.21, 2.1, 18], "900 K": [0.02, 0.2, 1.9, 17]}, "c": {"300 K": [0.024, 0.24, 2.4, 21], "600 K": [0.023, 0.23, 2.3, 20], "900 K": [0.022, 0.22, 2.1, 20]}}, "fermi_level_below_the_valence_band_top_eV": {"300 K": [-0.1, -0.03, 0.04, 0.21], "600 K": [-0.25, -0.13, 0.0, 0.2], "900 K": [-0.44, -0.26, -0.07, 0.17]}, "conductivity_mass_in_electron_masses": {"300 K": [1.2, 1.2, 1.2, 1.4], "600 K": [1.3, 1.3, 1.3, 1.4], "900 K": [1.4, 1.4, 1.4, 1.5]}, "seebeck_mass_in_electron_masses": {"300 K": [1.6, 1.6, 1.6, 1.7], "600 K": [1.6, 1.6, 1.6, 1.8], "900 K": [1.7, 1.7, 1.7, 1.8]}, "highest_power_factor_over_relaxation_time_1e10_W_per_m_K2_s": {"300 K": 7.1, "600 K": 19, "900 K": 36}, "doping_at_that_power_factor_per_cm3": {"300 K": 2e+20, "600 K": 6e+20, "900 K": 1e+21}, "seebeck_coefficient_at_that_power_factor_microvolt_per_K": {"300 K": 137, "600 K": 127, "900 K": 139}, "gap_of_these_bands_eV": 2.59}, "ground_state": {"method": "r²SCAN+rVV10", "program": "dft", "energy_above_hull_meV_per_atom": 24, "magnetic_order": "none"}, "notes_on_the_results": {"notes": ["The bands have a gap of 2.59 eV, against a gap of 2.71 eV without spin–orbit coupling.", "Within 0.3 eV of their top, the valence bands have maxima at Γ (one valley, shared by 2 bands).", "The sums count the calculated bands' states within 1.2 eV of the band edges, with BoltzTraP2's limit on the Fermi function's argument (fd._FD_XMAX) set to 60. For the second set, our script finds the mean squared velocity at each energy in bins of 0.005 meV, on up to eight randomly shifted k-meshes.", "BoltzTraP2 interpolated the bands from 308 k-points that symmetry leaves distinct, and misses further points near the edges by about 1 meV. The crystal's lattice planes lie up to 8.2 Å apart, so each k-point near a band edge was put on a line of 12 across the zone, at right angles to those planes. As a check, the sums were repeated with lines of half as many, and with a Fourier series that is smoother from one line to the next, each time with other random shifts. That changes the given tables of Seebeck coefficients and conductivities by 4% or less, with a coefficient's size taken as at least 86 μV/K and at most 500. Any that it changes by over 5%, or doesn't give, is null, as is an axis's coefficient wherever its conductivity is. So is any mass or power factor that rests on one, or itself changes by over 10%, or whose best doping isn't settled.", "The highest power factor is sought among the dopings of 10¹⁷ to 10²¹ per cm³ that give the coefficient the carriers' own sign, and leave the Fermi level within 0.5 eV of the gap. At 900 K it is still rising at one of those limits."]}, "run_times": {"this_property": ["r²SCAN single point, 2 runs (16 atoms): 19 s (36 k-points) and 34 s (96 k-points) on 4 vCPUs (AMD EPYC).", "r²SCAN single point with band energies (16 atoms, 36 k-points, bands at 72 k-points): 19 s on 16 vCPUs (AMD EPYC).", "r²SCAN single point with band energies (16 atoms, 36 k-points, bands at 5 k-points): 22 s on 4 vCPUs (AMD EPYC).", "r²SCAN+SOC single point with band energies, 4 runs (16 atoms, 36 k-points): from 45 s (bands at 4 k-points) to 97 s (bands at 61 k-points) on 16 vCPUs (Intel Xeon), summing to 4.6 min.", "r²SCAN+SOC single point with band energies, 2 runs (16 atoms, 36 k-points, bands at 107 k-points): 3.8 to 4.6 min each on 16 vCPUs (Intel Xeon).", "BoltzTraP2, band interpolation and Boltzmann transport, 3 runs (16 atoms, 26 bands): from 33 s to 43 s (both of those: 308 irreducible k-points) on 4 vCPUs (Intel Xeon), summing to 1.9 min.", "BoltzTraP2, band interpolation and search for valleys (16 atoms, 26 bands, 100 irreducible k-points): 7 s on 4 vCPUs (AMD EPYC).", "Together these used 3.7 vCPU-hours."]}}